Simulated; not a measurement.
{"series": "Ions by the loss of X from CuFX, in the gas", "what_changes": "the ligand X", "about": "These values are gathered from the members' own records, and the series may have further members that aren't given here. A pair of members is compared in the methods that have both. The methods disagree on it if two put it in opposite orders, each by more than any stated margin, and it's otherwise too close to tell if one is within that margin. Signs are counted likewise. A percentage is null where the mean size is within the margin. Agreement between methods doesn't show that they're right.", "quantities": [{"quantity": "the threshold at 0 K of dissociative attachment, with the electron on what is lost, in eV", "methods_and_checks": ["A threshold is the least energy that an electron has to bring for the parts at rest, with no barrier or resonance calculated, and a negative one means that the step gives out energy. Single points in PySCF, in a triple-zeta basis with diffuse functions (quadruple zeta for CCSD(T)), on ωB97X-D3(BJ) structures, with a shared spin–orbit shift and, unless the value is vertical, zero-point energy. A member may never have been made. Each ion has the lowest form that any start reached. Other isomers weren't searched for, and may lie lower. Thresholds of attachment aren't checked against measurements."], "members": [{"member": "e⁻ + CuHF → CuF + H⁻ (X = H)", "ωB97M-V": 1.13, "PBE0-D3(BJ)": 1.35, "r²SCAN-D4": 1.45, "B2GP-PLYP-D3(BJ)": 0.79, "CCSD(T)": 1.09}, {"member": "e⁻ + CuF2 → CuF + F⁻ (X = F)", "ωB97M-V": 0.42, "PBE0-D3(BJ)": 0.59, "r²SCAN-D4": 0.74, "B2GP-PLYP-D3(BJ)": -0.06, "CCSD(T)": 0.44}, {"member": "e⁻ + CuFCl → CuF + Cl⁻ (X = Cl)", "note": "In r²SCAN-D4, CuFCl slid away from the electronic state that it started in.", "ωB97M-V": -0.7, "PBE0-D3(BJ)": -0.49, "r²SCAN-D4": -0.19, "B2GP-PLYP-D3(BJ)": -1.15, "CCSD(T)": -0.69}, {"member": "e⁻ + CuF(NH2) → CuF + NH2⁻ (X = NH2, amido)", "note": "The double hybrid lies 0.73 eV outside the other functionals' range for this value. Either side may be wrong, as where one determinant describes a species badly.", "ωB97M-V": 1.91, "PBE0-D3(BJ)": 2.19, "r²SCAN-D4": 2.56, "B2GP-PLYP-D3(BJ)": 1.18, "CCSD(T)": 1.84}, {"member": "e⁻ + CuF(OH) → CuF + OH⁻ (X = OH, hydroxo)", "note": "The double hybrid lies 0.63 eV outside the other functionals' range for this value. Either side may be wrong, as where one determinant describes a species badly.", "ωB97M-V": 1.09, "PBE0-D3(BJ)": 1.35, "r²SCAN-D4": 1.7, "B2GP-PLYP-D3(BJ)": 0.46, "CCSD(T)": 1.02}, {"member": "e⁻ + CuF(hfac) → CuF + hfac⁻ (X = hfac, hexafluoroacetylacetonato)", "ωB97M-V": -0.81, "PBE0-D3(BJ)": -0.59, "r²SCAN-D4": -0.32, "B2GP-PLYP-D3(BJ)": -1.26}, {"member": "e⁻ + CuF(dmap) → CuF + dmap⁻ (X = dmap, 1-dimethylamino-2-propoxo)", "ωB97M-V": 1.6, "PBE0-D3(BJ)": 1.78, "r²SCAN-D4": 2.02, "B2GP-PLYP-D3(BJ)": 1.19}], "agreement": {"margin": 0.05, "all methods": {"on_each_member's_sign": {"agree": 6, "disagree": 1}, "on_each_pair's_order": {"agree": 19, "disagree": 1, "too_close_to_tell": 1}}, "PBE0-D3(BJ) against ωB97M-V": {"on_each_member's_sign": {"agree": 7, "disagree": 0}, "on_each_pair's_order": {"agree": 20, "disagree": 0, "too_close_to_tell": 1}, "mean_difference": 0.22, "mean_absolute_difference_as_percent_of_the_mean_size": 20.1, "mean_absolute_difference_in_changes_between_members_as_percent_of_their_mean_size": 3.7}, "r²SCAN-D4 against ωB97M-V": {"on_each_member's_sign": {"agree": 7, "disagree": 0}, "on_each_pair's_order": {"agree": 20, "disagree": 0, "too_close_to_tell": 1}, "mean_difference": 0.474, "mean_absolute_difference_as_percent_of_the_mean_size": 43.3, "mean_absolute_difference_in_changes_between_members_as_percent_of_their_mean_size": 12.3}, "B2GP-PLYP-D3(BJ) against ωB97M-V": {"on_each_member's_sign": {"agree": 6, "disagree": 1}, "on_each_pair's_order": {"agree": 19, "disagree": 0, "too_close_to_tell": 2}, "mean_difference": -0.499, "mean_absolute_difference_as_percent_of_the_mean_size": 45.6, "mean_absolute_difference_in_changes_between_members_as_percent_of_their_mean_size": 12.2}, "CCSD(T) against ωB97M-V": {"on_each_member's_sign": {"agree": 5, "disagree": 0}, "on_each_pair's_order": {"agree": 9, "disagree": 0, "too_close_to_tell": 1}, "mean_difference": -0.03, "mean_absolute_difference_as_percent_of_the_mean_size": 4.0, "mean_absolute_difference_in_changes_between_members_as_percent_of_their_mean_size": 4.4}}}, {"quantity": "the threshold at 0 K of dissociative ionisation, in eV", "methods_and_checks": ["A threshold is the least energy that an electron has to bring for the parts at rest, with no barrier or resonance calculated, and a negative one means that the step gives out energy. Single points in PySCF, in a triple-zeta basis with diffuse functions (quadruple zeta for CCSD(T)), on ωB97X-D3(BJ) structures, with a shared spin–orbit shift and, unless the value is vertical, zero-point energy. A member may never have been made. Each ion has the lowest form that any start reached. Other isomers weren't searched for, and may lie lower. The check that follows covers only the members that are marked as within it. On 16 measured thresholds of dissociative ionisation (of halomethanes, three hydrides and three carbonyls), ωB97M-V is off by a mean of 0.25 eV (2.1%), which passes the limit of 3% that was set beforehand, as do its trends."], "members": [{"member": "e⁻ + CuHF → CuF⁺ + H + 2 e⁻ (X = H)", "ωB97M-V": 12.25, "PBE0-D3(BJ)": 12.2, "r²SCAN-D4": 12.4, "B2GP-PLYP-D3(BJ)": 12.26, "CCSD(T)": 12.35}, {"member": "e⁻ + CuF2 → CuF⁺ + F + 2 e⁻ (X = F)", "ωB97M-V": 14.11, "PBE0-D3(BJ)": 14.08, "r²SCAN-D4": 14.3, "B2GP-PLYP-D3(BJ)": 14.25, "CCSD(T)": 14.33}, {"member": "e⁻ + CuFCl → CuF⁺ + Cl + 2 e⁻ (X = Cl)", "note": "In r²SCAN-D4, CuFCl slid away from the electronic state that it started in.", "ωB97M-V": 13.25, "PBE0-D3(BJ)": 13.29, "r²SCAN-D4": 13.66, "B2GP-PLYP-D3(BJ)": 13.32, "CCSD(T)": 13.38}, {"member": "e⁻ + CuF(NH2) → CuF⁺ + NH2 + 2 e⁻ (X = NH2, amido)", "ωB97M-V": 12.94, "PBE0-D3(BJ)": 13.0, "r²SCAN-D4": 13.37, "B2GP-PLYP-D3(BJ)": 12.79, "CCSD(T)": 13.1}, {"member": "e⁻ + CuF(OH) → CuF⁺ + OH + 2 e⁻ (X = OH, hydroxo)", "ωB97M-V": 13.15, "PBE0-D3(BJ)": 13.19, "r²SCAN-D4": 13.59, "B2GP-PLYP-D3(BJ)": 13.16, "CCSD(T)": 13.34}, {"member": "e⁻ + CuF(hfac) → CuF⁺ + hfac + 2 e⁻ (X = hfac, hexafluoroacetylacetonato)", "ωB97M-V": 13.55, "PBE0-D3(BJ)": 13.66, "r²SCAN-D4": 13.98, "B2GP-PLYP-D3(BJ)": 13.87}, {"member": "e⁻ + CuF(dmap) → CuF⁺ + dmap + 2 e⁻ (X = dmap, 1-dimethylamino-2-propoxo)", "ωB97M-V": 13.75, "PBE0-D3(BJ)": 13.67, "r²SCAN-D4": 13.87, "B2GP-PLYP-D3(BJ)": 14.04}], "agreement": {"margin": 0.05, "all methods": {"on_each_member's_sign": {"agree": 7, "disagree": 0}, "on_each_pair's_order": {"agree": 19, "disagree": 1, "too_close_to_tell": 1}}, "PBE0-D3(BJ) against ωB97M-V": {"on_each_member's_sign": {"agree": 7, "disagree": 0}, "on_each_pair's_order": {"agree": 20, "disagree": 0, "too_close_to_tell": 1}, "mean_difference": 0.0129, "mean_absolute_difference_as_percent_of_the_mean_size": 0.4, "mean_absolute_difference_in_changes_between_members_as_percent_of_their_mean_size": 11.3}, "r²SCAN-D4 against ωB97M-V": {"on_each_member's_sign": {"agree": 7, "disagree": 0}, "on_each_pair's_order": {"agree": 20, "disagree": 1}, "mean_difference": 0.31, "mean_absolute_difference_as_percent_of_the_mean_size": 2.3, "mean_absolute_difference_in_changes_between_members_as_percent_of_their_mean_size": 23.2}, "B2GP-PLYP-D3(BJ) against ωB97M-V": {"on_each_member's_sign": {"agree": 7, "disagree": 0}, "on_each_pair's_order": {"agree": 21, "disagree": 0}, "mean_difference": 0.0986, "mean_absolute_difference_as_percent_of_the_mean_size": 1.1, "mean_absolute_difference_in_changes_between_members_as_percent_of_their_mean_size": 27.6}, "CCSD(T) against ωB97M-V": {"on_each_member's_sign": {"agree": 5, "disagree": 0}, "on_each_pair's_order": {"agree": 9, "disagree": 0, "too_close_to_tell": 1}, "mean_difference": 0.16, "mean_absolute_difference_as_percent_of_the_mean_size": 1.2, "mean_absolute_difference_in_changes_between_members_as_percent_of_their_mean_size": 7.4}}}, {"quantity": "the threshold at 0 K of dissociative attachment, with the electron on what remains, in eV", "methods_and_checks": ["A threshold is the least energy that an electron has to bring for the parts at rest, with no barrier or resonance calculated, and a negative one means that the step gives out energy. Single points in PySCF, in a triple-zeta basis with diffuse functions (quadruple zeta for CCSD(T)), on ωB97X-D3(BJ) structures, with a shared spin–orbit shift and, unless the value is vertical, zero-point energy. A member may never have been made. Each ion has the lowest form that any start reached. Other isomers weren't searched for, and may lie lower. Thresholds of attachment aren't checked against measurements."], "members": [{"member": "e⁻ + CuHF → CuF⁻ + H (X = H)", "ωB97M-V": 0.7, "PBE0-D3(BJ)": 0.6, "r²SCAN-D4": 0.61, "B2GP-PLYP-D3(BJ)": 0.05, "CCSD(T)": 0.59}, {"member": "e⁻ + CuF2 → CuF⁻ + F (X = F)", "ωB97M-V": 2.56, "PBE0-D3(BJ)": 2.48, "r²SCAN-D4": 2.51, "B2GP-PLYP-D3(BJ)": 2.05, "CCSD(T)": 2.56}, {"member": "e⁻ + CuFCl → CuF⁻ + Cl (X = Cl)", "note": "In r²SCAN-D4, CuFCl slid away from the electronic state that it started in.", "ωB97M-V": 1.7, "PBE0-D3(BJ)": 1.7, "r²SCAN-D4": 1.87, "B2GP-PLYP-D3(BJ)": 1.11, "CCSD(T)": 1.61}, {"member": "e⁻ + CuF(NH2) → CuF⁻ + NH2 (X = NH2, amido)", "note": "The double hybrid lies 0.81 eV outside the other functionals' range for this value. Either side may be wrong, as where one determinant describes a species badly.", "ωB97M-V": 1.38, "PBE0-D3(BJ)": 1.4, "r²SCAN-D4": 1.58, "B2GP-PLYP-D3(BJ)": 0.58, "CCSD(T)": 1.34}, {"member": "e⁻ + CuF(OH) → CuF⁻ + OH (X = OH, hydroxo)", "note": "The double hybrid lies 0.64 eV outside the other functionals' range for this value. Either side may be wrong, as where one determinant describes a species badly.", "ωB97M-V": 1.6, "PBE0-D3(BJ)": 1.6, "r²SCAN-D4": 1.8, "B2GP-PLYP-D3(BJ)": 0.95, "CCSD(T)": 1.58}, {"member": "e⁻ + CuF(hfac) → CuF⁻ + hfac (X = hfac, hexafluoroacetylacetonato)", "ωB97M-V": 2.0, "PBE0-D3(BJ)": 2.06, "r²SCAN-D4": 2.18, "B2GP-PLYP-D3(BJ)": 1.66}, {"member": "e⁻ + CuF(dmap) → CuF⁻ + dmap (X = dmap, 1-dimethylamino-2-propoxo)", "ωB97M-V": 2.2, "PBE0-D3(BJ)": 2.07, "r²SCAN-D4": 2.07, "B2GP-PLYP-D3(BJ)": 1.83}], "agreement": {"margin": 0.05, "all methods": {"on_each_member's_sign": {"agree": 6, "disagree": 0, "too_close_to_tell": 1}, "on_each_pair's_order": {"agree": 19, "disagree": 1, "too_close_to_tell": 1}}, "PBE0-D3(BJ) against ωB97M-V": {"on_each_member's_sign": {"agree": 7, "disagree": 0}, "on_each_pair's_order": {"agree": 20, "disagree": 0, "too_close_to_tell": 1}, "mean_difference": -0.0329, "mean_absolute_difference_as_percent_of_the_mean_size": 3.2, "mean_absolute_difference_in_changes_between_members_as_percent_of_their_mean_size": 11.7}, "r²SCAN-D4 against ωB97M-V": {"on_each_member's_sign": {"agree": 7, "disagree": 0}, "on_each_pair's_order": {"agree": 20, "disagree": 1}, "mean_difference": 0.0686, "mean_absolute_difference_as_percent_of_the_mean_size": 8.4, "mean_absolute_difference_in_changes_between_members_as_percent_of_their_mean_size": 23.6}, "B2GP-PLYP-D3(BJ) against ωB97M-V": {"on_each_member's_sign": {"agree": 6, "disagree": 0, "too_close_to_tell": 1}, "on_each_pair's_order": {"agree": 21, "disagree": 0}, "mean_difference": -0.559, "mean_absolute_difference_as_percent_of_the_mean_size": 32.2, "mean_absolute_difference_in_changes_between_members_as_percent_of_their_mean_size": 27.3}, "CCSD(T) against ωB97M-V": {"on_each_member's_sign": {"agree": 5, "disagree": 0}, "on_each_pair's_order": {"agree": 9, "disagree": 0, "too_close_to_tell": 1}, "mean_difference": -0.052, "mean_absolute_difference_as_percent_of_the_mean_size": 3.3, "mean_absolute_difference_in_changes_between_members_as_percent_of_their_mean_size": 7.2}}}]}